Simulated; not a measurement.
{"formula": "Al2(SeO3)3", "space_group": "P6_3/m", "property": "spin–orbit splittings at the band edges", "method": {"name": "r²SCAN with spin–orbit coupling", "program": "dft", "known_error": "In our tests on 11 semiconductors with no atom heavier than tellurium, r²SCAN's split-off energies were typically 5% under the measured ones (in Carrier and Wei, arXiv:cond-mat/0403409), while its gaps are usually too narrow, and its spin splittings have had only one test against measurement (Sakano et al., arXiv:1205.3005)."}, "notes": ["The bands, and so the gap, were made self-consistent with spin–orbit coupling, with no atom moved.", "The crystal has an inversion, which with time reversal keeps every level twofold, so no band's spins are split.", "The remaining notes are on the crystal's structure and ground state.", "The gap in r²SCAN is typically 20 to 30% too narrow, by our tests."], "structure": {"cell": {"a": 7.749, "c": 7.12}, "sites": [["Al", "4f", "1/3", "2/3", 0.0562], ["Se", "6h", 0.3119, 0.0389, 0.25], ["O", "6h", 0.1264, 0.5302, 0.25], ["O", "12i", 0.1836, 0.755, 0.5646]], "relaxed_in": "r²SCAN", "starting_structure": "a guess, made by putting other elements into another crystal's structure, and relaxing or resizing it with learned potentials"}, "values": {"r²SCAN_gap_without_the_coupling_eV": 5.34, "r²SCAN_gap_with_the_coupling_eV": 5.32, "valence_top_at": "Γ", "conduction_bottom_at": "M", "valence_spin_splitting_meV": 0, "valence_spin_splitting_coefficient_α_eV_Å": 0, "conduction_spin_splitting_meV": 0, "conduction_spin_splitting_coefficient_α_eV_Å": 0}, "ground_state": {"method": "r²SCAN", "program": "dft", "energy_above_hull_meV_per_atom": 0, "magnetic_order": "none"}, "notes_on_the_results": {"notes": ["Without the coupling, neither edge is a threefold level that lies clear of the other bands, so no split-off energy is given."]}, "run_times": {"this_property": ["r²SCAN+SOC single point with band energies (28 atoms, 36 k-points, with a search for the band edges over many further k-points): 19 s on 16 vCPUs (AMD EPYC)."]}}